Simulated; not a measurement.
{"formula": "Na5Cu3HAs4O16", "space_group": "P-1", "property": "relaxed structure and formation energy", "method": {"name": "r²SCAN+U (U = 3 eV on Cu)", "program": "dft", "known_error": "On oxides, oxysalts and halides of mono- and divalent Cu in our tests, each left out of the fit of its elements' energies, it missed measured formation enthalpies by 0.02 eV per atom on average. Its competing phases and elements may have used any of our builds. Put on one zero, their energies agreed within 0.13 meV per atom in nine of ten, but about one magnetic run in fifty ended in another state."}, "notes": ["A learned potential took the relaxation's first steps, and DFT finished it. No distortion of lower symmetry was looked for, except any that an order of spins or orbitals brings, so the crystal may be unstable against one.", "The hull is built from a list of measured and predicted phases of these elements, in the same method. Most of those were relaxed by a learned potential and then loosely by DFT, which in a few left the potential's cell as it was.", "The energies of the metals with a U, and of O₂, F₂ and Cl₂, each have a shift that is fitted to measured formation enthalpies.", "A label such as Na1 counts that element's sites, in the structure's order.", "Our list of phases has no other structure of this formula, so none was compared.", "The relaxed crystal is itself among the listed phases, one from the Materials Project.", "Its gap is called direct or indirect in the zone of the magnetic cell, which is twice as large as the crystal's primitive cell and folds its bands.", "In our tests on ten oxides and oxychlorides of divalent Cu, the gap in r²SCAN with a U missed measured ones by 0.4 eV on average, and was from 1.0 too narrow to 0.4 too wide.", "r²SCAN+U can choose the wrong magnetic order, or give one to a crystal that really has none."], "caution": "Some of these results are doubtful; see the notes after them.", "structure": {"cell": {"a": 5.277, "b": 8.518, "c": 9.288, "alpha": 63.7, "beta": 89.7, "gamma": 74.74}, "sites": [["Na", "1a", 0, 0, 0], ["Na", "2i", 0.2977, 0.4503, 0.2652], ["Na", "2i", 0.3425, 0.3557, 0.6378], ["Cu", "1f", 0.5, 0, 0.5], ["Cu", "2i", 0.1718, 0.7469, 0.7939], ["H", "1d", 0.5, 0, 0], ["As", "2i", 0.067, 0.8221, 0.4242], ["As", "2i", 0.2574, 0.3097, 0.9776], ["O", "2i", 0.0292, 0.0075, 0.2452], ["O", "2i", 0.0722, 0.6635, 0.0118], ["O", "2i", 0.215, 0.6344, 0.4051], ["O", "2i", 0.2259, 0.2009, 0.5028], ["O", "2i", 0.2618, 0.8384, 0.5632], ["O", "2i", 0.2828, 0.499, 0.8103], ["O", "2i", 0.3565, 0.1478, 0.9099], ["O", "2i", 0.4244, 0.253, 0.1527]], "relaxed_in": "r²SCAN+U (U = 3 eV on Cu)", "before_relaxation": {"source": "a calculated one from the Materials Project", "space_group": "P-1", "cell": {"a": 5.393, "b": 8.658, "c": 9.474, "alpha": 63.7, "beta": 89.38, "gamma": 74.24}, "sites": [["Na", "1a", 0, 0, 0], ["Na", "2i", 0.297, 0.4518, 0.2641], ["Na", "2i", 0.3404, 0.3566, 0.6368], ["Cu", "1f", 0.5, 0, 0.5], ["Cu", "2i", 0.1673, 0.747, 0.7937], ["H", "1d", 0.5, 0, 0], ["As", "2i", 0.0648, 0.8242, 0.426], ["As", "2i", 0.2602, 0.3109, 0.9791], ["O", "2i", 0.0246, 0.0089, 0.2447], ["O", "2i", 0.0691, 0.6687, 0.0105], ["O", "2i", 0.2142, 0.6357, 0.4056], ["O", "2i", 0.2288, 0.1997, 0.5023], ["O", "2i", 0.2621, 0.8387, 0.5658], ["O", "2i", 0.2767, 0.5028, 0.8095], ["O", "2i", 0.3696, 0.1507, 0.9093], ["O", "2i", 0.4252, 0.2577, 0.1521]]}}, "values": {"formation_energy_eV_per_atom": -1.58, "energy_above_hull_meV_per_atom": 0, "band_gap_eV": 2.21, "gap_is_direct": false, "least_direct_gap_eV": 2.23, "density_g_per_cm3": 4.0, "volume_Å3_per_atom": 12.35, "magnetic_order": "antiferromagnetic", "kind_of_order_is_decided_in_this_method": true, "net_moment_μB_per_formula_unit": 0.0, "dimensions_of_bonding": 3, "is_polar": false, "nearest_neighbours_Å": {"H–O": 1.2, "As–O": 1.66, "Cu–O": 1.94, "Na–O": 2.31}, "neighbours": {"Na1": "6 O (2 at 2.31, 2 at 2.47 and 2 at 2.74 Å) [2 more O at 3.27 Å]", "Na2": "7 O (5 at 2.31 to 2.41 and 2 at 2.75 to 3.02 Å)", "Na3": "6 O (5 at 2.32 to 2.38 and 1 at 2.94 Å) [1 more O at 3.39 Å]", "Cu1": "4 O (2 at 1.94 and 2 at 2.00 Å) [CuO₄ square]", "Cu2": "5 O at 1.95 to 2.19 Å [CuO₅ square pyramid]", "H": "2 O at 1.20 Å (180° apart)", "As1 and As2": "4 O at 1.66 to 1.73 Å [AsO₄ tetrahedron, angles 100 to 118°]", "O1": "1 As at 1.68 Å, 1 Cu at 1.95 Å (As–O–Cu 123°) and 1 Na at 2.31 Å", "O2": "1 As at 1.70 Å, 1 Cu at 1.95 Å (As–O–Cu 115°) and 2 Na at 2.31 and 2.74 Å", "O3": "1 As at 1.67 Å and 4 Na (3 at 2.32 to 2.40 and 1 at 2.94 Å)", "O4": "1 As at 1.71 Å, 1 Cu at 1.94 Å (As–O–Cu 123°) and 2 Na at 2.36 and 2.41 Å", "O5": "1 As at 1.73 Å, 2 Cu at 2.00 and 2.03 Å and 1 Na at 2.75 Å", "O6": "1 As at 1.71 Å, 1 Cu at 1.97 Å (As–O–Cu 123°) and 3 Na (1 at 2.38, 1 at 2.41 and 1 at 3.02 Å)", "O7": "1 H at 1.20 Å, 1 As at 1.72 Å and 2 Na at 2.34 and 2.47 Å", "O8": "1 As at 1.66 Å, 1 Cu at 2.19 Å and 1 Na at 2.31 Å"}, "shortest_distances_of_other_pairs_Å": {"Na–Cu": 3.05, "Na–As": 3.05, "Na–Na": 3.18, "Cu–Cu": 3.44}, "lowest_mixture_of_other_formulas": [{"formula": "NaCuAsO4", "space_group": "P2_1/c", "share_of_atoms": 0.724, "formation_energy_eV_per_atom": -1.499, "structure_is_from": "the Materials Project"}, {"formula": "Na2HAsO4", "space_group": "P2_1", "share_of_atoms": 0.276, "formation_energy_eV_per_atom": -1.744, "structure_is_by_analogy": true}], "energy_above_that_mixture_meV_per_atom": -14}, "notes_on_the_results": {"notes": ["Through its 6 O, Na1 shares edges with 2 Cu and 2 As, and corners with 4 Na (Na–O–Na 106 to 121°) and 2 As. Through its 7 O, Na2 shares a face with 1 Cu, edges with 3 Na, 1 Cu and 1 As, and corners with 3 Na, 2 Cu and 5 As. Through its 6 O, Na3 shares edges with 5 Na and 2 As, and corners with 3 Na (Na–O–Na 121 to 164°), 2 Cu and 2 As. Through its 4 O, Cu1 shares edges with 2 Na, and corners with 2 Na, 2 Cu (Cu–O–Cu 117°) and 4 As. Through its 5 O, Cu2 shares a face with 1 Na, an edge with 1 Na, and corners with 3 Na, 1 Cu (Cu–O–Cu 117°) and 5 As. Through its 4 O, As1 shares an edge with 1 Na, and corners with 6 Na and 4 Cu. Through its 4 O, As2 shares edges with 3 Na, and corners with 2 Na and 3 Cu.", "The formation energy is relative to bcc Na, Cu's fitted energy, H₂ molecules, black As (not its usual form) and O₂'s fitted energy.", "Occupations of the d shells' natural orbitals, out of 1 for each spin, with U = 3 eV on Cu: Cu1, majority 1.00 × 3, 0.99, 0.98 and minority 1.00 × 3, 0.98, 0.32; Cu2, majority 1.00 × 3, 0.99 × 2 and minority 1.00 × 3, 0.99, 0.30.", "The electrons with a U may settle in several states, and this is the lowest that a search found in this cell."]}, "run_times": {"relaxation_and_ground_state": ["The learned potential PET-MAD, first guess at the structure, which DFT may not use (29 atoms): 16 s on 4 vCPUs (AMD EPYC).", "r²SCAN+U single point, 25 runs: from 17 s (29 atoms, 24 k-points, light settings) to 3.3 min (29 atoms, 120 k-points, spin-polarised) on 4 vCPUs, summing to 21 min.", "r²SCAN+U single point, 5 runs (spin-polarised): from 6 s (29 atoms, 24 k-points, light settings) to 41 s (58 atoms, 60 k-points) on 16 vCPUs (AMD EPYC), summing to 86 s.", "r²SCAN+U single point (58 atoms, 12 k-points, spin-polarised, light settings): 4 s on one H100 GPU.", "r²SCAN+U search for the lowest filling of the orbitals, 2 runs (spin-polarised, light settings): 60 s (58 atoms, 4 k-points) and 65 s (29 atoms, 8 k-points) on 4 vCPUs (Intel Xeon).", "r²SCAN+U relaxation (29 atoms, 36 k-points, spin-polarised, 6 steps): 29 s on 16 vCPUs (AMD EPYC).", "r²SCAN+U single point with band energies, 2 runs (58 atoms, 60 k-points, spin-polarised): 7 s (bands at 52 k-points) and 7 s (bands at 68 k-points) on one H100 GPU.", "Together these used 2.1 vCPU-hours and 18 s of an H100."]}}